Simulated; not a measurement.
{"title": "Selective deposition: binding and first reactions of BuSH [butanethiol] on amorphous SiO₂ with 4.1 F per nm²", "notation": "A star marks what is bound to the surface.", "series": [{"series": "Selective deposition: BuSH [butanethiol] on each surface", "what_changes": "the surface"}, {"series": "Selective deposition: each inhibitor on amorphous SiO₂ with 4.1 F per nm²", "what_changes": "the inhibitor"}], "method": {"slab": "The slab was cut from a glass that the learned potential PET-MAD-S 1.6 quenched from the melt, and that r²SCAN+rVV10 relaxed to zero stress. Its lower part is held, and the cut bonds there are capped with H or OH. That potential chose which silanols to condense, and annealed the top, and r²SCAN+rVV10 then chose among several forms. F took the place of every silanol's OH, and one Si bears two. For this record DFT relaxed all but the 34 held atoms of the slab's 95 (Si₂₉H₆O₅₄F₆), in a periodic cell of 12.05 by 12.04 Å at 91° (1.45 nm²) that is 30 Å high.", "dft": "Plane-wave PAW DFT in our DFT code, with a cutoff of 570 eV (around which the plane waves fade out), the Γ point alone, Gaussian smearing of 0.01 eV and a dipole correction. Each gas is one molecule in a box, at the same cutoff. Structures were converged on r²SCAN+rVV10's own forces, to 0.03 eV/Å unless a doubt says otherwise, by our optimiser, in which a learned potential only chooses the next point. Each energy is then a single point with a search for lower electronic states, magnetic ones included. The values in HSE06-D3(BJ), optB88-vdW, rev-vdW-DF2 and ωB97M-V are such single points on r²SCAN+rVV10's structures, and not those methods' own minima or saddles. VASP 6.6.1 repeated r²SCAN+rVV10's single points, with its own PAW datasets and a cutoff of 600 eV.", "search_for_poses": "Poses of the whole molecule were proposed by the learned potential PET-MAD-S 1.6.0 and another learned potential, from 240 starts and by brief heating. DFT relaxed 7 of the lowest. The bound state is the lowest that stayed whole, of those and of the reactions' own starts, and a lower one may exist.", "search_for_reactions": "The sorts of reaction were chosen by rule, from the molecule's groups and the face's sites. Each was searched with the potential PET-MAD (PET-MAD-S 1.6, learned from r²SCAN without spin), with D3(BJ) added, from many docked starts at a few sites of each kind and from the lowest poses, by climbing from half-made bonds and by driving them. A second search with a learned potential proposed further paths. DFT followed the likeliest paths of the likeliest sorts, going by their tops and by how firmly their products are held. A product is its own path's, and a lower one may lie at another site. A saddle has a negative curvature in DFT, and was followed down on both sides. No barrier was searched for between the gas, the bound state and a path's own start. A lower path, or another reaction altogether, may exist.", "warnings": "The optimiser's points go through the program's interface for dynamics, which can warn of a trajectory's energy whenever the search jumps to an unrelated structure. A real change of electronic state at a given structure shows against its single point, and is then listed as a doubt.", "states": "All of these are r²SCAN+rVV10's, unless a key names another method. An atom's number is its place in the cell, and a bonded neighbour is any atom within about 1.3 times the sum of the covalent radii, which at a saddle can be a mere contact. Energies count from the surface before the step, with any arriving gas far away. An imaginary wavenumber is from DFT's curvature along a direction that the optimiser's model gave, so its size is a lower limit. A slab's gap and edges are those of the whole thin slab at its k-points, surface states and underside included, so they aren't the material's own. Where a molecule has no bound empty level, its LUMO is a state of its box. The dipole is the whole cell's, and is positive where its positive end is on top. Lists of vibrations hold the other atoms still, and so can give a smaller imaginary one. Positions are those of the molecule and the atoms that hold it, with the vacuum along +z."}, "known_errors": ["This method's transition states missed our check against measurements: r²SCAN+rVV10 put 18 of 19, mostly of small molecules on silicon and metals, lower against the gas than experiments do, and was off by 0.38 eV on average (76% of their mean size, or 3.7 decades in a rate at 250 °C), and rev-vdW-DF2 by 0.30 eV (59%). A second check judged r²SCAN+rVV10's mean errors by pass marks that we fixed beforehand. Its measurements are mostly of small molecules, and its desorptions mostly of weakly bound ones, near 200 K. The 55 free-energy barriers to desorption from metals were 22% off, mostly too high, which passes, but is no better than guessing one value for all (rev-vdW-DF2 was 30% off, mostly too low, and misses). Without Au and Ag r²SCAN+rVV10's error is 32%, which would miss. The 31 on bare oxides and graphite were 18% off, which passes (rev-vdW-DF2 was 29% off, and misses). The 20 prefactors of desorption were 1.5 decades off, mostly too high, which only just passes, but is no better than guessing one value for all. The 16 free-energy barriers to a first reaction on metals were 26% off, mostly too low, which misses (rev-vdW-DF2 was 26% off, mostly too low, and misses). The 14 free-energy barriers to a layer's decomposition on metals were 51% off, mostly too high, which misses, and is no better than guessing one value for all (rev-vdW-DF2 was 50% off, and misses). The worst was four times too high, in a perfect layer that left its fragments no free site, and 3 more layers gave no value. The 10 chances that a precursor reacts at a collision were 4.2 decades off, too high in 8, which misses, and is no better than guessing one value for all (rev-vdW-DF2 was 4.0 decades off, too high in 8, and misses). About half of those references are our estimates from the dose that saturates a face, whereas the calculation is for its best site. The 12 chances that H₂ or CH₄ reacts at a collision with a metal were 1.6 decades off, too high in 12, which passes (rev-vdW-DF2 was 1.0 decades off, too high in 10, and passes). The 43 full layers' densities were 27% off, which misses. On metals the outcome was right for 42 of 43 molecules that react on heating, and 18 of 27 that leave whole, which misses. Another 5 of its slowest cases hadn't ended. No rate was checked for a precursor of Mo, Ru or Hf, on a native oxide, or for any precursor on a layer.", "In r²SCAN+rVV10, 39 bound states moved by 0.02 eV on average (1% of the binding), and by 0.2 eV at most. The tops of 34 fastest reactions moved by 0.11 eV (11% of the barrier): four were lower by 0.1 to 0.5 eV, and three were higher, the worst by 0.8 and 1.2 eV. Once a slower reaction's top fell by 0.5 eV, which made it the fastest. Both searches share their potentials and their rules for sites, so they can miss the same path.", "Outside the rates, energies are electronic ones, extrapolated to no smearing, with no zero-point, thermal or entropy terms and no spin–orbit coupling. They hold for this slab and coverage, and the slab's size wasn't varied for this case.", "The face is one ideal slab, without steps, defects or impurities other than any that its description names, and it carries one such molecule in each cell.", "These are calculated steps on ideal slabs, and no forecast of whether or where a film grows, even where the methods agree. A rule that we built on such steps called 22 of 50 published cases of selective deposition rightly (44%), where always saying “no selectivity” gets 25.", "The fluorinated SiO₂ slab isn't in its lowest form. The values here count from the slab as it was prepared, unless they say otherwise."], "binding": {"value": {"quantity": "adsorption energy, which is negative where it binds. With its sign turned it's the barrier to desorption, if none lies in the way of adsorption", "eV": {"r²SCAN+rVV10": -0.65, "HSE06-D3(BJ)": -0.73, "optB88-vdW": -0.86, "rev-vdW-DF2": -0.57, "ωB97M-V": -0.72, "r²SCAN+rVV10 in VASP": -0.67}, "agreement": "The slab's 5 methods with dispersion agree on the sign, and span 0.29 eV, or 45% of r²SCAN+rVV10's value."}, "relaxed_poses_above_the_lowest_in_r²SCAN+rVV10_eV": "0.00, 0.00, 0.02, 0.02, 0.02, 0.20, 0.27. These are the relaxations' own energies, before any search for a lower magnetic state.", "held_by": "no bond or hydrogen bond, going by distances", "shortest_distances_Å": {"its H to the face's F": 2.35}, "states": {"the surface alone": {"bonded_neighbours_Å": {"O89": "Si62 1.63, Si75 1.64", "F92": "Si72 1.56"}, "bader_charges_e": {"O89": -1.67, "F92": -0.85}, "gap_eV": {"r²SCAN+rVV10": 6.5, "HSE06-D3(BJ)": 7.66}, "band_edges_from_the_vacuum_eV": {"r²SCAN+rVV10": {"highest_filled": -8.84, "lowest_empty": -2.34}, "HSE06-D3(BJ)": {"highest_filled": -9.82, "lowest_empty": -2.16}}, "dipole_e_Å": -0.89}, "the free molecule": {"bonded_neighbours_Å": {"S100": "H110 1.34, C99 1.82", "H109": "C99 1.09"}, "bader_charges_e": {"S100": 0.0, "H109": 0.01}, "homo_lumo_gap_eV": {"r²SCAN+rVV10": 5.37, "HSE06-D3(BJ)": 5.76}}, "the bound molecule": {"bonded_neighbours_Å": {"O89": "Si62 1.63, Si75 1.64", "F92": "Si72 1.56", "S100": "H110 1.34, C99 1.83", "H109": "C99 1.09"}, "bader_charges_e": {"O89": -1.68, "F92": -0.86, "S100": -0.01, "H109": 0.03, "sum over the atoms from the gas": 0.04}, "gap_eV": {"r²SCAN+rVV10": 3.8, "HSE06-D3(BJ)": 4.57}, "dipole_e_Å": -0.78}}, "vibrations": {"method": "r²SCAN+rVV10, harmonic, with imaginary wavenumbers written as negative", "moving_atoms": "C4H10S", "zero_point_energy_less_the_reactants_eV": 0.03, "wavenumbers_per_cm": [3110, 3092, 3086, 3059, 3042, 3033, 3017, 3013, 3005, 2691, 1498, 1489, 1483, 1475, 1459, 1394, 1370, 1324, 1315, 1306, 1245, 1225, 1124, 1110, 1067, 1027, 954, 901, 851, 768, 733, 702, 399, 339, 269, 236, 177, 163, 132, 122, 88, 68, 53, 49, 44]}, "positions_Å": "Si62 1.18 6.12 12.73; Si72 8.58 5.66 14.51; Si75 1.14 8.48 14.36; O89 1.93 7.21 13.69; F92 7.46 5.70 15.60; C96 1.99 2.27 15.59; C97 3.28 3.01 15.22; C98 3.25 4.47 15.65; C99 4.35 5.28 14.98; S100 4.44 7.01 15.53; H101 1.80 2.33 16.66; H102 1.13 2.72 15.08; H103 2.04 1.22 15.32; H104 3.43 2.95 14.13; H105 4.14 2.51 15.67; H106 2.28 4.91 15.42; H107 3.36 4.54 16.74; H108 4.18 5.32 13.90; H109 5.33 4.82 15.13; H110 5.27 6.81 16.57"}, "reactions": [{"sort": "condensation of its S–H with the face's F", "equation": "F* + BuSH → SBu* + HF", "reacting_bonds": {"where_the_path's_search_began": "in place of a F atom bonded to one Si", "bonds_to_form": ["H110–F91", "S100–Si71"], "bonds_to_break": ["F91–Si71", "H110–S100"]}, "outcome": "One saddle was found on the path.", "values": [{"quantity": "barrier, from the bound molecule to the highest saddle", "eV": {"r²SCAN+rVV10": 1.82, "HSE06-D3(BJ)": 1.83, "optB88-vdW": 1.81, "rev-vdW-DF2": 1.66, "ωB97M-V": 2.03, "r²SCAN+rVV10 in VASP": 1.81}, "agreement": "The slab's 5 methods with dispersion span 0.37 eV, or 20% of r²SCAN+rVV10's value."}, {"quantity": "energy of the highest saddle, from the reactants apart", "eV": {"r²SCAN+rVV10": 1.17, "HSE06-D3(BJ)": 1.11, "optB88-vdW": 0.95, "rev-vdW-DF2": 1.09, "ωB97M-V": 1.31, "r²SCAN+rVV10 in VASP": 1.14}, "agreement": "The slab's 5 methods with dispersion agree on the sign, and span 0.36 eV, or 31% of r²SCAN+rVV10's value."}, {"quantity": "reaction energy with all the products on the surface, from the reactants apart", "eV": {"r²SCAN+rVV10": 0.32, "HSE06-D3(BJ)": 0.15, "optB88-vdW": 0.1, "rev-vdW-DF2": 0.27, "ωB97M-V": 0.3, "r²SCAN+rVV10 in VASP": 0.29}, "agreement": "The slab's 5 methods with dispersion agree on the sign, and span 0.22 eV, or 69% of r²SCAN+rVV10's value."}, {"quantity": "reaction energy with the by-product in the gas, from the reactants apart", "eV": {"r²SCAN+rVV10": 0.64, "HSE06-D3(BJ)": 0.42, "optB88-vdW": 0.4, "rev-vdW-DF2": 0.55, "ωB97M-V": 0.56, "r²SCAN+rVV10 in VASP": 0.61}, "agreement": "The slab's 5 methods with dispersion agree on the sign, and span 0.24 eV, or 38% of r²SCAN+rVV10's value."}, {"quantity": "desorption energy of the by-product, which includes the surface's relaxation afterwards, with no barrier searched for", "eV": {"r²SCAN+rVV10": 0.32, "HSE06-D3(BJ)": 0.27, "optB88-vdW": 0.3, "rev-vdW-DF2": 0.28, "ωB97M-V": 0.26, "r²SCAN+rVV10 in VASP": 0.33}, "agreement": "The slab's 5 methods with dispersion agree on the sign, and span 0.06 eV, or 19% of r²SCAN+rVV10's value."}], "states": [{"state": "the path's start", "is": "a minimum", "energy_eV": -0.55, "lengths_Å": {"H110–F91": 5.31, "S100–Si71": 5.62, "F91–Si71": 1.57, "H110–S100": 1.34}, "bonded_neighbours_Å": {"Si71": "F91 1.57, O65 1.61, O78 1.61, O66 1.63", "F91": "Si71 1.57", "S100": "H110 1.34, C99 1.82", "H110": "S100 1.34"}, "bader_charges_e": {"Si71": 3.37, "F91": -0.86, "S100": -0.01, "H110": -0.04, "sum over the atoms from the gas": 0.03}, "gap_eV": {"r²SCAN+rVV10": 3.74, "HSE06-D3(BJ)": 4.5}, "dipole_e_Å": -0.72}, {"state": "the saddle", "is": "a saddle", "energy_eV": 1.17, "lengths_Å": {"H110–F91": 1.21, "S100–Si71": 2.25, "F91–Si71": 1.92, "H110–S100": 1.57}, "angles_deg": {"Si71–F91–H110": 85, "S100–H110–F91": 133, "F91–Si71–S100": 75, "H110–S100–Si71": 66}, "imaginary_wavenumber_per_cm": 771, "bonded_neighbours_Å": {"Si71": "O78 1.64, O66 1.65, O65 1.67, F91 1.92, S100 2.25", "F91": "H110 1.21, Si71 1.92", "S100": "H110 1.57, C99 1.83, Si71 2.25", "H110": "F91 1.21, S100 1.57"}, "bader_charges_e": {"Si71": 3.27, "F91": -0.77, "S100": -0.62, "H110": 0.48}, "gap_eV": {"r²SCAN+rVV10": 5.63, "HSE06-D3(BJ)": 6.49}, "dipole_e_Å": -0.44}, {"state": "the path's end", "is": "a minimum", "energy_eV": 0.32, "lengths_Å": {"H110–F91": 0.94, "S100–Si71": 2.1, "F91–Si71": 3.64, "H110–S100": 2.2}, "bonded_neighbours_Å": {"Si71": "O78 1.62, O65 1.62, O66 1.64, S100 2.10", "F91": "H110 0.94", "S100": "C99 1.85, Si71 2.10", "H110": "F91 0.94"}, "bader_charges_e": {"Si71": 3.24, "F91": -0.75, "S100": -0.81, "H110": 0.69}, "gap_eV": {"r²SCAN+rVV10": 4.93, "HSE06-D3(BJ)": 5.72}, "dipole_e_Å": -0.85}, {"state": "the surface after the step", "is": "a minimum", "lengths_Å": {"S100–Si71": 2.09}, "bonded_neighbours_Å": {"Si71": "O65 1.63, O78 1.63, O66 1.64, S100 2.09", "S100": "C99 1.85, Si71 2.09"}, "bader_charges_e": {"Si71": 3.24, "S100": -0.81}, "gap_eV": {"r²SCAN+rVV10": 4.47, "HSE06-D3(BJ)": 5.25}, "band_edges_from_the_vacuum_eV": {"r²SCAN+rVV10": {"highest_filled": -6.49, "lowest_empty": -2.02}, "HSE06-D3(BJ)": {"highest_filled": -7.06, "lowest_empty": -1.81}}, "dipole_e_Å": -0.62}, {"state": "the leaving gas", "is": "a molecule of HF", "lengths_Å": {"H110–F91": 0.92}, "bonded_neighbours_Å": {"F91": "H110 0.92", "H110": "F91 0.92"}, "bader_charges_e": {"F91": -0.72, "H110": 0.72}, "homo_lumo_gap_eV": {"r²SCAN+rVV10": 9.73, "HSE06-D3(BJ)": 10.74}}], "vibrations_at_its_top": {"method": "r²SCAN+rVV10, harmonic, with imaginary wavenumbers written as negative", "moving_atoms": "C4H10FSSi", "zero_point_energy_less_the_reactants_eV": -0.05, "wavenumbers_per_cm": [3127, 3100, 3092, 3068, 3059, 3040, 3021, 3013, 3004, 1526, 1499, 1490, 1483, 1468, 1457, 1400, 1385, 1336, 1325, 1301, 1249, 1220, 1113, 1103, 1066, 1007, 991, 909, 878, 796, 746, 715, 685, 660, 526, 487, 470, 350, 295, 264, 254, 220, 204, 153, 120, 75, 75, 52, 44, 25, -764]}, "positions_Å": {"the saddle": "O65 10.70 1.69 13.43; O66 10.55 -0.88 13.82; Si71 10.28 0.55 14.58; O78 8.80 1.20 14.87; F91 9.96 -0.44 16.19; C96 15.93 3.51 16.18; C97 14.57 3.01 15.71; C98 13.52 2.99 16.81; C99 12.14 2.58 16.32; S100 12.15 0.82 15.80; H101 15.86 4.51 16.61; H102 16.36 2.85 16.95; H103 16.64 3.56 15.36; H104 14.68 2.00 15.29; H105 14.21 3.64 14.89; H106 13.84 2.35 17.64; H107 13.42 4.00 17.23; H108 11.85 3.15 15.44; H109 11.38 2.70 17.09; H110 11.02 0.04 16.55", "the surface after the step": "O65 10.74 1.80 13.43; O66 10.50 -0.83 13.81; Si71 10.30 0.65 14.49; O78 8.76 1.06 14.83; C96 15.21 3.26 15.49; C97 13.79 2.72 15.45; C98 13.11 2.71 16.81; C99 11.65 2.28 16.74; S100 11.50 0.53 16.19; H101 15.24 4.29 15.84; H102 15.83 2.66 16.16; H103 15.67 3.24 14.50; H104 13.79 1.71 15.04; H105 13.18 3.33 14.77; H106 13.65 2.05 17.49; H107 13.13 3.71 17.25; H108 11.09 2.92 16.05; H109 11.17 2.34 17.72"}}, {"sort": "scission of its S–H bond", "equation": "BuSH → SBu* + H*, by S–H scission, opening one of the face's Si–O bonds", "reacting_bonds": {"where_the_path's_search_began": "with the molecule's H brought to an O atom bonded to two Si, and its S to a Si atom bonded to four O, across the bond between those", "bonds_to_form": ["H110–O80", "S100–Si75"], "bonds_to_break": ["S100–H110", "O80–Si75"]}, "outcome": "Two saddles were found on the path.", "doubts": ["Some of these results are doubtful; see the notes after them."], "values": [{"quantity": "barrier, from the bound molecule to the highest saddle", "eV": {"r²SCAN+rVV10": 1.65, "HSE06-D3(BJ)": 1.69, "optB88-vdW": 1.74, "rev-vdW-DF2": 1.56, "ωB97M-V": 1.88, "r²SCAN+rVV10 in VASP": 1.66}, "agreement": "The slab's 5 methods with dispersion span 0.32 eV, or 19% of r²SCAN+rVV10's value."}, {"quantity": "energy of the highest saddle, from the reactants apart", "eV": {"r²SCAN+rVV10": 0.99, "HSE06-D3(BJ)": 0.96, "optB88-vdW": 0.88, "rev-vdW-DF2": 1.0, "ωB97M-V": 1.16, "r²SCAN+rVV10 in VASP": 0.99}, "agreement": "The slab's 5 methods with dispersion agree on the sign, and span 0.28 eV, or 28% of r²SCAN+rVV10's value."}, {"quantity": "reaction energy with all the products on the surface, from the reactants apart", "eV": {"r²SCAN+rVV10": -0.22, "HSE06-D3(BJ)": -0.35, "optB88-vdW": -0.35, "rev-vdW-DF2": -0.19, "ωB97M-V": -0.2, "r²SCAN+rVV10 in VASP": -0.24}, "agreement": "The slab's 5 methods with dispersion agree on the sign, and span 0.16 eV, or 73% of r²SCAN+rVV10's value."}], "states": [{"state": "saddle 2", "is": "a saddle", "energy_eV": 0.99, "lengths_Å": {"H110–O80": 0.97, "S100–Si75": 2.14, "S100–H110": 2.04, "O80–Si75": 2.95}, "angles_deg": {"S100–H110–O80": 139, "Si75–O80–H110": 64, "H110–S100–Si75": 80, "O80–Si75–S100": 66}, "imaginary_wavenumber_per_cm": 37, "bonded_neighbours_Å": {"Si75": "O73 1.60, O89 1.65, O64 1.65, S100 2.14", "O80": "H110 0.97, Si79 1.58", "S100": "C99 1.84, Si75 2.14", "H110": "O80 0.97"}, "bader_charges_e": {"Si75": 3.21, "O80": -1.5, "S100": -0.76, "H110": 0.63, "sum over the atoms from the gas": 0.02}, "gap_eV": {"r²SCAN+rVV10": 4.63, "HSE06-D3(BJ)": 5.43}, "dipole_e_Å": -0.52}, {"state": "the path's end", "is": "a minimum", "energy_eV": -0.22, "lengths_Å": {"H110–O80": 0.96, "S100–Si75": 2.09, "S100–H110": 2.42, "O80–Si75": 3.87}, "bonded_neighbours_Å": {"Si75": "O73 1.62, O64 1.63, O89 1.64, S100 2.09", "O80": "H110 0.96, Si79 1.61", "S100": "C99 1.84, Si75 2.09", "H110": "O80 0.96"}, "bader_charges_e": {"Si75": 3.24, "O80": -1.46, "S100": -0.82, "H110": 0.62, "sum over the atoms from the gas": -0.04}, "gap_eV": {"r²SCAN+rVV10": 4.83, "HSE06-D3(BJ)": 5.61}, "dipole_e_Å": -0.49}], "notes_on_the_results": {"doubts": ["Its top has no imaginary vibration among the atoms that were moved, so it's very flat, or needs more of the face to move."]}}], "rates": {"about": "Rates are by transition-state theory, from each named method's energies on r²SCAN+rVV10's structures, with a value for each temperature. The spread is the range of the methods' logarithms. rev-vdW-DF2 and optB88-vdW are close kin, so their agreement shows little. Gases are ideal, with their translation, rigid rotation, symmetry number and spin. Calculated vibrations are r²SCAN+rVV10's harmonic ones, of the whole molecule and of the surface's light atoms that it engages. A small imaginary one counts as real, and any under 50 cm⁻¹ is raised to that. Estimated vibrations come from a rule of ours, which turns a gas's rigid motions into soft vibrations and is fitted to calculated ones, so their prefactors are only typical ones. On 919 calculated states, most of them outside that fit, it misses the free energy's thermal part by 12% on average (about 13-fold in a rate at 280 °C), and by far more with bulky ligands, so it's shifted to match a like calculated state where there is one. Every site is taken to cover 0.2 nm², to match the calculated one, to ignore its neighbours and to trap each molecule that strikes it while it's empty. Desorption follows from that by detailed balance. “At once” marks a constant over kT/h, about 10¹³ s⁻¹, where this theory fails and no spread is given. A reaction's rate is how fast an unreacted site is converted for good, if that were its only reaction. A product can fall back until its by-product leaves, or until a further step uses it up, which is assumed to take a second. Only the time that a site spends unreacted is counted, so a rate can exceed that step's. The rate includes the wait for a molecule, so it can't exceed the collisions, and methods that all reach that limit may still differ on the barrier. Tunnelling, other conformers and a weakly bound molecule's free gliding are left out, so the spread isn't the whole error. These are single steps on an ideal face, and not rates of growth.", "celsius": [150, 250, 350, 450], "gas_pressure_Pa": 10, "log10_collisions_with_a_site_per_second": [4.4, 4.4, 4.3, 4.3], "the_whole_molecule": {"vibrations": "calculated", "entropy_of_adsorption_J_per_mol_K_at_250_C_and_1_bar": -170, "desorption": {"log10_prefactor_per_second_at_250_C": 17.0, "arrhenius_activation_energy_eV_at_250_C": {"r²SCAN+rVV10": 0.54, "rev-vdW-DF2": 0.45, "optB88-vdW": 0.74, "HSE06-D3(BJ)": 0.61, "ωB97M-V": 0.61}, "log10_rate_constant_per_second": {"r²SCAN+rVV10": [10.6, 11.8, 12.7, "at once"], "rev-vdW-DF2": [11.6, 12.7, "at once", "at once"], "optB88-vdW": [8.2, 9.9, 11.0, 11.8], "HSE06-D3(BJ)": [9.7, 11.2, 12.1, 12.7], "ωB97M-V": [9.8, 11.2, 12.1, 12.8], "spread": [3.4, 2.8, null, null]}}, "log10_share_of_sites_taken_if_it_did_not_react": {"r²SCAN+rVV10": [-6.2, -7.5, -8.3, -8.9], "rev-vdW-DF2": [-7.2, -8.3, -9.0, -9.5], "optB88-vdW": [-3.7, -5.5, -6.7, -7.5], "HSE06-D3(BJ)": [-5.3, -6.8, -7.7, -8.4], "ωB97M-V": [-5.4, -6.8, -7.8, -8.5], "spread": [3.5, 2.8, 2.3, 2.0]}}, "reactions": [{"equation": "F* + BuSH → SBu* + HF", "vibrations": "calculated and estimated", "over_its_transition_state_from_the_bound_molecule": {"log10_prefactor_per_second_at_250_C": 12.4, "arrhenius_activation_energy_eV_at_250_C": {"r²SCAN+rVV10": 1.75, "rev-vdW-DF2": 1.58, "optB88-vdW": 1.74, "HSE06-D3(BJ)": 1.76, "ωB97M-V": 1.96}, "log10_rate_constant_per_second": {"r²SCAN+rVV10": [-8.4, -4.4, -1.7, 0.2], "rev-vdW-DF2": [-6.4, -2.8, -0.4, 1.4], "optB88-vdW": [-8.3, -4.3, -1.6, 0.3], "HSE06-D3(BJ)": [-8.6, -4.5, -1.8, 0.2], "ωB97M-V": [-10.9, -6.5, -3.4, -1.2], "spread": [4.5, 3.7, 3.0, 2.6]}}, "log10_reverse_rate_constant_per_second": {"r²SCAN+rVV10": [2.6, 4.6, 6.0, 7.0], "rev-vdW-DF2": [3.1, 5.0, 6.3, 7.3], "optB88-vdW": [2.6, 4.6, 6.0, 7.0], "HSE06-D3(BJ)": [1.3, 3.6, 5.1, 6.2], "ωB97M-V": [0.7, 3.1, 4.7, 5.9], "spread": [2.4, 1.9, 1.6, 1.4]}, "desorption_of_its_by_product": {"log10_rate_constant_per_second": {"r²SCAN+rVV10": [12.6, "at once", "at once", "at once"], "rev-vdW-DF2": ["at once", "at once", "at once", "at once"], "optB88-vdW": [12.9, "at once", "at once", "at once"], "HSE06-D3(BJ)": ["at once", "at once", "at once", "at once"], "ωB97M-V": ["at once", "at once", "at once", "at once"]}}, "log10_chance_that_a_colliding_molecule_reacts_before_it_leaves": {"r²SCAN+rVV10": [-19.0, -16.3, -14.4, -13.0], "rev-vdW-DF2": [-18.0, -15.5, -13.7, -12.4], "optB88-vdW": [-16.4, -14.2, -12.6, -11.5], "HSE06-D3(BJ)": [-18.3, -15.7, -13.9, -12.6], "ωB97M-V": [-20.7, -17.7, -15.6, -14.0], "spread": [4.3, 3.5, 3.0, 2.5]}, "log10_rate_per_site_per_second_if_it_were_the_only_reaction": {"r²SCAN+rVV10": [-14.6, -11.9, -10.0, -8.7], "rev-vdW-DF2": [-13.6, -11.1, -9.4, -8.1], "optB88-vdW": [-12.0, -9.8, -8.3, -7.2], "HSE06-D3(BJ)": [-13.9, -11.3, -9.6, -8.3], "ωB97M-V": [-16.3, -13.3, -11.2, -9.7], "spread": [4.3, 3.5, 2.9, 2.5]}}, {"equation": "BuSH → SBu* + H*, by S–H scission, opening one of the face's Si–O bonds", "note": "By r²SCAN+rVV10 at 250 °C its product mostly falls back, so its rate rests on the assumed further step, and would be higher if that is quicker.", "vibrations": "calculated and estimated", "over_its_transition_state_from_the_bound_molecule": {"log10_prefactor_per_second_at_250_C": 12.4, "arrhenius_activation_energy_eV_at_250_C": {"r²SCAN+rVV10": 1.63, "rev-vdW-DF2": 1.55, "optB88-vdW": 1.72, "HSE06-D3(BJ)": 1.67, "ωB97M-V": 1.86}, "log10_rate_constant_per_second": {"r²SCAN+rVV10": [-7.0, -3.3, -0.8, 1.1], "rev-vdW-DF2": [-6.0, -2.5, -0.1, 1.7], "optB88-vdW": [-8.1, -4.1, -1.5, 0.4], "HSE06-D3(BJ)": [-7.5, -3.7, -1.1, 0.8], "ωB97M-V": [-9.8, -5.5, -2.7, -0.6], "spread": [3.8, 3.0, 2.6, 2.3]}}, "log10_reverse_rate_constant_per_second": {"r²SCAN+rVV10": [-0.9, 1.7, 3.4, 4.7], "rev-vdW-DF2": [-0.6, 2.0, 3.7, 4.9], "optB88-vdW": [-1.2, 1.5, 3.3, 4.6], "HSE06-D3(BJ)": [-2.1, 0.7, 2.6, 4.0], "ωB97M-V": [-2.7, 0.3, 2.3, 3.7], "spread": [2.1, 1.7, 1.4, 1.2]}, "log10_rate_of_first_reaching_its_product_per_site_per_second": {"r²SCAN+rVV10": [-13.1, -10.7, -9.1, -7.8], "rev-vdW-DF2": [-13.2, -10.8, -9.1, -7.9], "optB88-vdW": [-11.8, -9.6, -8.2, -7.1], "HSE06-D3(BJ)": [-12.8, -10.5, -8.8, -7.6], "ωB97M-V": [-15.2, -12.4, -10.4, -9.0], "spread": [3.4, 2.8, 2.2, 1.9]}, "log10_rate_per_site_per_second_if_it_were_the_only_reaction": {"r²SCAN+rVV10": [-13.2, -12.4, -12.5, -12.5], "rev-vdW-DF2": [-13.3, -12.7, -12.8, -12.8], "optB88-vdW": [-11.8, -11.1, -11.4, -11.6], "HSE06-D3(BJ)": [-12.8, -11.2, -11.5, -11.7], "ωB97M-V": [-15.2, -12.8, -12.7, -12.7], "spread": [3.4, 1.7, 1.4, 1.2]}}]}, "notes_on_the_results": {"doubts": ["This is one patch of 1.5 nm² of one glass, whose sites differ from each other and from other patches'. It has strained small rings, and hollows about 5 Å deep. Its highest filled level lies at its back."]}, "run_times": ["relaxations with a learned potential, and not DFT, 2 runs (110 atoms): 2 to 51 s each on one shared H100.", "anneals by molecular dynamics, and relaxations with a learned potential, and not DFT, 3 runs (108 to 110 atoms): 28 to 84 s each on one shared H100.", "search for poses with the learned potential PET-MAD-S 1.6.0 and D3 (110 atoms): 1,281 s on 16 vCPUs (AMD EPYC).", "r²SCAN+rVV10 relaxation in our DFT code, with the learned potential PET-MAD choosing the steps, 14 runs (95 to 110 atoms): 37 to 540 s each on 16 vCPUs (AMD EPYC, Intel Xeon).", "r²SCAN+rVV10 single point in our DFT code, with a search for lower electronic states, 17 runs (95 to 110 atoms): 49 to 195 s each on 16 vCPUs (AMD EPYC, Intel Xeon).", "r²SCAN+rVV10 relaxation of a molecule in our DFT code, with the learned potential PET-MAD choosing the steps, 2 runs (2 to 15 atoms): 31 to 48 s each on 8 vCPUs (Intel Xeon).", "r²SCAN+rVV10 single point of a molecule in our DFT code, with a search for lower electronic states, 2 runs (2 to 15 atoms): 29 to 51 s each on 8 vCPUs (AMD EPYC, Intel Xeon).", "search for the step's paths with the learned potential PET-MAD and D3(BJ), 2 runs (110 atoms): 2,777 to 5,985 s each on 16 vCPUs (AMD EPYC).", "first guesses at the step's saddles with the learned potential PET-MAD and D3(BJ), 2 runs (110 atoms): 389 to 412 s each on 16 vCPUs (AMD EPYC).", "searches for saddles and their ends with a learned potential, and not DFT, 6 runs (110 atoms): 46 to 136 s each on one shared H100.", "checks of the proposed structures with the learned potential PET-MAD and D3(BJ), 2 runs (110 atoms): 148 to 227 s each on 8 vCPUs (AMD EPYC).", "r²SCAN+rVV10 search for saddles and their ends in our DFT code, with the learned potential PET-MAD choosing the steps, 2 runs (110 atoms): 825 to 2,426 s each on 32 vCPUs (AMD EPYC, Intel Xeon).", "rev-vdW-DF2 single point of a molecule in our DFT code, with a search for lower electronic states, 2 runs (2 to 15 atoms): 36 to 43 s each on 8 vCPUs (AMD EPYC, Intel Xeon).", "optB88-vdW single point of a molecule in our DFT code, with a search for lower electronic states, 2 runs (2 to 15 atoms): 37 to 40 s each on 8 vCPUs (AMD EPYC, Intel Xeon).", "HSE06-D3(BJ) single point of a molecule in our DFT code, with a search for lower electronic states, 2 runs (2 to 15 atoms): 13 to 30 s each on 8 vCPUs (AMD EPYC, Intel Xeon).", "ωB97M-V single point of a molecule in our DFT code, with a search for lower electronic states, 2 runs (2 to 15 atoms): 74 to 113 s each on 8 vCPUs (AMD EPYC, Intel Xeon).", "rev-vdW-DF2 single point in our DFT code, with a search for lower electronic states, 2 runs (95 to 110 atoms): 90 to 98 s each on 16 vCPUs (Intel Xeon).", "optB88-vdW single point in our DFT code, with a search for lower electronic states, 2 runs (95 to 110 atoms): 38 to 41 s each on 16 vCPUs (AMD EPYC).", "HSE06-D3(BJ) single point in our DFT code, with a search for lower electronic states, 2 runs (95 to 110 atoms): 239 to 543 s each on 16 vCPUs (AMD EPYC, Intel Xeon).", "ωB97M-V single point in our DFT code, with a search for lower electronic states, 2 runs (95 to 110 atoms): 359 to 1,025 s each on 16 vCPUs (AMD EPYC, Intel Xeon).", "rev-vdW-DF2 single points on 4 structures in our DFT code, with a search for lower electronic states, 2 runs (110 atoms): 156 to 171 s each on 16 vCPUs (AMD EPYC).", "optB88-vdW single points on 4 structures in our DFT code, with a search for lower electronic states, 2 runs (110 atoms): 182 to 648 s each on 16 vCPUs (AMD EPYC, Intel Xeon).", "HSE06-D3(BJ) single points on 4 structures in our DFT code, with a search for lower electronic states, 2 runs (110 atoms): 991 to 1,103 s each on 16 vCPUs (Intel Xeon).", "ωB97M-V single points on 4 structures in our DFT code, with a search for lower electronic states, 2 runs (110 atoms): 2,175 to 4,158 s each on 16 vCPUs (AMD EPYC, Intel Xeon).", "r²SCAN+rVV10 force constants by finite differences in our DFT code, 11 runs (95 to 110 atoms): 121 to 2,026 s each on 16 vCPUs (AMD EPYC, Intel Xeon).", "r²SCAN+rVV10 force constants by finite differences in our DFT code (15 atoms): 916 s on 8 vCPUs (Intel Xeon)."]}